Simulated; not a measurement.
{"formula": "La4Ni3Sn8", "space_group": "Pmm2", "property": "Bader charges", "method": {"name": "r²SCAN, with Bader's analysis of the density", "program": "our DFT code", "known_error": "In our tests on over 100 crystals, our DFT code's and VASP's mean charges of an element differed by 0.01 e in the median, and by about 0.3 e at most, in perchlorates, where our DFT code's match a calculation with all the electrons."}, "notes": ["Sites are numbered by element in the order of the structure's list, and are given only where an element's atoms differ by 0.05 e or more.", "A Bader charge is not an oxidation state: in a salt it's usually smaller, and in an alloy it also counts how the atoms share the space.", "Our own script averages the atoms' charges, and gives any maximum of the density on a bond between two like atoms of a non-metal or metalloid to those atoms.", "Electrons between the atoms, as in an electride, count as an atom's unless the density has a maximum there.", "The values leave out spin–orbit coupling."], "values": {"mean_charges_e": {"La": 1.46, "Ni": -0.62, "Sn": -0.49}, "charges_of_unlike_sites_e": {"La1": 1.4, "La2": 1.49, "La3": 1.48, "La4": 1.46, "Ni1": -0.59, "Ni2": -0.64, "Ni3": -0.64, "Sn1": -0.11, "Sn2": -0.73, "Sn3": -0.74, "Sn4": -0.36, "Sn5": -0.77, "Sn6": -0.36, "Sn7": -0.75, "Sn8": -0.12}, "mean_basin_volumes_Å3": {"La": 24.0, "Ni": 16.7, "Sn": 28.4}}, "structure": {"cell": {"a": 4.543, "b": 4.529, "c": 18.14}, "sites": [["La", "1a", 0, 0, 0], ["La", "1b", 0, 0.5, 0.217], ["La", "1c", 0.5, 0, 0.5007], ["La", "1d", 0.5, 0.5, 0.7161], ["Ni", "1a", 0, 0, 0.7978], ["Ni", "1b", 0, 0.5, 0.427], ["Ni", "1c", 0.5, 0, 0.2916], ["Sn", "1a", 0, 0, 0.3592], ["Sn", "1a", 0, 0, 0.6601], ["Sn", "1b", 0, 0.5, 0.564], ["Sn", "1b", 0, 0.5, 0.8639], ["Sn", "1c", 0.5, 0, 0.154], ["Sn", "1c", 0.5, 0, 0.8649], ["Sn", "1d", 0.5, 0.5, 0.0539], ["Sn", "1d", 0.5, 0.5, 0.3589]], "relaxed_in": "r²SCAN", "starting_structure": "a calculated one from the Materials Project"}, "ground_state": {"method": "r²SCAN", "program": "our DFT code", "energy_above_hull_meV_per_atom": 1, "magnetic_order": "none"}, "run_times": {"this_property": ["Our DFT code, r²SCAN single point with Bader charges (15 atoms, 224 k-points): 39 s on 16 vCPUs (AMD EPYC)."]}}